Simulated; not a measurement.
{"formula": "Na2IrO3", "space_group": "C2/m", "property": "relaxed structure and ground state", "method": {"name": "r²SCANh", "program": "dft", "in_general": "The crystal is relaxed with density functional theory in a plane-wave PAW code, using r²SCANh, a hybrid of r²SCAN with a tenth of exact exchange, with spin. DFT starts from a learned potential's guess (PET-MAD or PET-OMat) where that lies near the starting structure, and from the starting structure too where the guess goes far. A few collinear magnetic orders are tried wherever a moment survives, and the relaxation keeps the starting symmetry unless such an order lowers it. All this is at 0 K, for perfectly ordered crystals, without zero-point energy, spin–orbit coupling, a Hubbard U or long-range dispersion forces. Here r²SCAN relaxes each crystal first and searches its magnetic orders. r²SCANh then relaxes it again on a coarser k-mesh, and its energy is corrected to the usual mesh by the change that r²SCAN shows between the two. That leaves an error of about 2 meV per atom in an insulator, and up to 20 in a metal. Where both functionals give a crystal no moments and a gap of over 0.15 eV, and r²SCAN shows that the coarser mesh displaces its structure, that is corrected in the same way."}, "caution": "Some of these results are doubtful; see the notes after them.", "values": {"volume_Å3_per_atom": 11.13, "density_g_per_cm3": 7.12, "formation_energy_eV_per_atom": -1.364, "band_gap_eV": 0.71, "magnetic_order": "ferromagnetic", "net_spin_moment_μB_per_formula_unit": 1.0, "largest_atomic_spin_moment_μB": 0.47}, "structure": {"cell": {"a": 5.448, "b": 9.386, "c": 5.54, "beta": 109.42}, "sites": [["Na", "2a", 0, 0, 0], ["Na", "2d", 0, 0.5, 0.5], ["Na", "4g", 0, 0.341, 0], ["Ir", "4h", 0, 0.1677, 0.5], ["O", "4i", 0.205, 0, 0.7069], ["O", "8j", 0.2481, 0.1842, 0.2943]], "relaxed_in": "r²SCANh", "starting_structure": "a calculated one from the Materials Project", "before_relaxation": {"space_group": "C2/m", "cell": {"a": 5.477, "b": 9.47, "c": 5.533, "beta": 109.67}, "sites": [["Na", "2a", 0, 0, 0], ["Na", "2d", 0, 0.5, 0.5], ["Na", "4g", 0, 0.3405, 0], ["Ir", "4h", 0, 0.1669, 0.5], ["O", "4i", 0.204, 0, 0.709], ["O", "8j", 0.2453, 0.1843, 0.2928]]}}, "notes_on_the_results": {"notes": ["Relaxed Na₂IrO₃: space group C2/m, 12 atoms in the primitive cell, 11.13 Å³ per atom, 7.12 g/cm³", "Neighbours: Na1 has 6 O (2 at 2.26 and 4 at 2.45 Å) [NaO₆ octahedron, angles 79 to 101°]. Na2 has 6 O at 2.26 Å [NaO₆ octahedron, angles 81 to 99°]. Na3 has 6 O (2 at 2.28, 2 at 2.39 and 2 at 2.47 Å) [NaO₆ octahedron, angles 78 to 103°]. Ir has 6 O (2 at 2.02, 2 at 2.04 and 2 at 2.05 Å) [IrO₆ octahedron, angles 79 to 95°]. O1 has 2 Ir at 2.05 Å (101° apart) and 4 Na (2 at 2.26 and 2 at 2.39 Å). O2 has 2 Ir at 2.02 and 2.04 Å (101° apart) and 4 Na at 2.26 to 2.47 Å. The shortest Na–Na distance is 2.99 Å, Na–Ir 3.12 Å and Ir–Ir 3.13 Å.", "Formation energy: −1.364 eV per atom, from bcc Na (space group Im-3m), fcc Ir (space group Fm-3m) and O₂ molecules.", "Magnetism: ferromagnetic, with a net moment of 1.00 μB per formula unit (μ₀M = 0.174 T). The moments within atomic spheres, whose radii are about 0.4 of each atom's shortest bond and so grow with it, are Ir 0.47; O1 0.13 and 0.03; O2 0.13 and 0.03 μB. r²SCAN's lowest order has no gap, so the orders were also searched in r²SCAN with a U, and its best with opposed spins was then relaxed in r²SCANh too. In r²SCANh that lies 7.4 meV per Ir above parallel spins. r²SCAN favours opposed spins, so an order that wasn't run in r²SCANh may lie lower than either. So that difference isn't given as the energy between orders. In r²SCAN itself, the best order with opposed spins lies 0.9 meV per Ir below parallel spins.", "This order strains the crystal by up to 0.4% and shifts atoms by up to 0.05 Å, which is averaged out in the structure above. Before that averaging, Ir has 6 O at 1.98 to 2.08 Å.", "r²SCANh began from r²SCAN's result, and ran on a coarser k-mesh. r²SCAN makes this crystal a metal, unlike r²SCANh, so it can't correct the energy for that mesh, which may leave it off by a few meV per atom.", "r²SCAN had relaxed the crystal to 11.26 Å³ per atom.", "Band gap (r²SCANh): 0.71 eV on the run's own k-mesh. The search for edges between its points didn't find this state of the orbitals again, so the gap may be smaller."], "on_the_method": {"caveats": ["The search for edges between its points didn't find this state of the orbitals again, so the gap may be smaller."]}}, "run_times": {"this_calculation": ["r²SCAN single point, 10 runs (12 atoms): from 7 s (135 k-points, light settings) to 68 s (810 k-points, spin-polarised) on 4 vCPUs, summing to 3.8 min.", "r²SCAN single point, 21 runs (spin-polarised): from 5 s (24 atoms, 81 k-points, light settings) to 82 s (24 atoms, 360 k-points) on 16 vCPUs (AMD EPYC), summing to 6.0 min.", "r²SCAN relaxation (12 atoms, 288 k-points, spin-polarised, 6 steps): 4 s on one H100 GPU.", "r²SCAN+U single point, 15 runs: from 6 s (12 atoms, 100 k-points, light settings) to 24 s (12 atoms, 84 k-points, spin-polarised) on 4 vCPUs (AMD EPYC), summing to 3.0 min.", "r²SCAN+U single point, 14 runs (spin-polarised): from 5 s (24 atoms, 48 k-points, light settings) to 18 s (24 atoms, 144 k-points) on 16 vCPUs (AMD EPYC), summing to 2.3 min.", "r²SCAN+U search for the lowest filling of the orbitals, 2 runs (spin-polarised, light settings): 19 s (24 atoms, 12 k-points) and 2.1 min (12 atoms, 3×3×3 k-mesh) on 4 vCPUs (AMD EPYC).", "r²SCANh single point, 3 runs (24 atoms, 72 k-points, spin-polarised): 72 s to 1.8 min each on 32 vCPUs, summing to 4.5 min.", "r²SCANh single point, 2 runs (12 atoms, spin-polarised): 36 s (5×5×5 k-mesh) and 48 s (144 k-points) on 16 vCPUs (AMD EPYC).", "PBEsol+U single point, 23 runs (spin-polarised): from 4 s to 26 s (both of those: 12 atoms, 3×3×3 k-mesh) on 4 vCPUs, summing to 3.6 min.", "PBEsol+U search for the lowest filling of the orbitals, 5 runs (spin-polarised, light settings): from 26 s (12 atoms, 3×3×3 k-mesh) to 4.5 min (24 atoms, 12 k-points) on 4 vCPUs, summing to 13 min.", "r²SCANh single point, with its SCF unconverged, 2 runs (24 atoms, 72 k-points, spin-polarised): 2.7 to 3.0 min each on 32 vCPUs.", "r²SCANh single point, 2 runs (12 atoms, spin-polarised): 2.5 min (5×5×5 k-mesh) and 3.7 min (144 k-points) on 16 vCPUs (AMD EPYC).", "r²SCANh single point, 2 runs (24 atoms, 72 k-points, spin-polarised): 7.2 to 19 min each on 32 vCPUs.", "PBEsol+U single point (24 atoms, 12 k-points, spin-polarised): 18 s on 4 vCPUs (AMD EPYC).", "PBEsol+U single point (24 atoms, 12 k-points, spin-polarised): 17 s on 16 vCPUs (AMD EPYC).", "r²SCANh relaxation, 2 runs (24 atoms, 72 k-points, spin-polarised): 4.1 min (5 steps) and 5.2 min (6 steps) on 32 vCPUs (Intel Xeon).", "r²SCANh relaxation (12 atoms, 144 k-points, spin-polarised, 5 steps): 6.1 min on 16 vCPUs (AMD EPYC).", "r²SCANh relaxation (24 atoms, 72 k-points, spin-polarised, 9 steps): 65 min on 32 vCPUs (AMD EPYC).", "r²SCAN single point with band energies, 5 runs (12 atoms, 9×9×9 k-mesh, spin-polarised): from 14 s (bands at 34 k-points) to 32 s (bands at 868 k-points) on 16 vCPUs (AMD EPYC), summing to 93 s.", "r²SCANh single point with band energies (12 atoms, 5×5×5 k-mesh, bands at 9 k-points, spin-polarised): 60 s on 16 vCPUs (AMD EPYC).", "r²SCANh single point with band energies (12 atoms, 5×5×5 k-mesh, bands at 9 k-points, spin-polarised): 3.8 min on 16 vCPUs (AMD EPYC).", "Together these used 68 vCPU-hours and 4 s of an H100."]}}